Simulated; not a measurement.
{"material": "monolayer HfSe₂ on Pt₃Sn(111)", "family": "contacts to monolayer semiconductors", "design": {"channel": "HfSe2", "contact": "Pt3Sn", "face": null}, "system": "monolayer HfSe₂ on Pt₃Sn(111)", "channel": "HfSe₂", "contact": "Pt₃Sn", "contact_structure": "L1₂", "contact_face": "(111)", "method": "One unstrained sheet on a slab of the contact, relaxed in r²SCAN+rVV10 by our DFT code, with 0.1 eV of Gaussian smearing, from a structure that the learned potential PET-MAD had chosen and relaxed. The free sheet's HSE06 band edges, with spin–orbit shifts from r²SCAN in VASP, are placed by the electrostatic potential at the sheet's innermost atoms. The values are the cells' weighted mean.", "check_against_measurements": {"summary": "Against published spectra of 18 monolayers on clean conductors (such as those of Bruix et al.), hole barriers were 0.20 eV off (root mean square, and 0.64 at worst), and the change from one channel to another 0.13 eV off, while three monolayer transistors' electron barriers (Xing et al. and Liu et al.) were 0.16 to 0.63 eV under the calculated ones. The change from one contact to another is much less sure: in those spectra it was 0.23 eV off, no better than predicting no change (0.20), and in devices, mostly of thicker flakes that were calculated as one sheet, it was 0.34 eV off against 0.42, a gain that rests on one laboratory's series, with only 5 of 14 large calculated changes measured at half their size or more. One more measured contact gave no result, as its relaxation didn't settle. A later comparison, with one spectrum each of MoSSe, WSSe, PtTe₂, phosphorene, arsenene and PbI₂ (such as that of Sakano et al.), was worse: their hole barriers were 0.38 eV off (0.73 for phosphorene), and a change of channel 0.41 eV, against 0.73 for predicting none. Beyond those, only the dichalcogenides of Mo and W, PtSe₂, InSe and GaSe were compared. The other properties, the metallic compounds and most of the other contacts weren't.", "properties": {"electron barrier": {"bar": "missed, with an error of 0.23 eV in a change of contact in spectra, against 0.20 for predicting no change, though it met the bar in devices and, over all the spectra, for a change of channel", "least_change_taken_as_resolved": "0.45 eV"}, "hole barrier": {"bar": "missed, with an error of 0.23 eV in a change of contact in spectra, against 0.20 for predicting no change, though it met the bar in devices and, over all the spectra, for a change of channel", "least_change_taken_as_resolved": "0.45 eV"}}, "failed": {"a barrier's change between two contacts, against spectra": "an error in a change of 0.23 eV, against a bar of 0.40 and 0.20 for predicting no change, though it beat that against devices"}}, "limits": "This is an ideal, clean and static contact to an undoped sheet, unlike a metal that is evaporated straight onto one. The free sheet's edges are moved rigidly, which leaves out the contact's screening of the gap and the mixing of their states. Barriers read from transistors can be far lower. Only pure Fe, Co and Ni have spin, and no charge density wave is looked for, though a contact's free top layer can relax into one. The sheet can shift one thin slab's work function by up to about 0.3 eV.", "caution": "Some of these results are doubtful; see the notes after them.", "definitions": "The electron barrier is the sheet's conduction edge less the Fermi level, and the hole barrier the Fermi level less its valence edge. The spacing is between the two facing planes of atoms. The work of separation parts the two without letting either relax.", "free_sheet": {"structure": "1T", "lattice_A": [3.754, 3.754], "ionisation_energy_eV": 5.908, "electron_affinity_eV": 4.772}, "values": {"electron_barrier_eV": 0.307, "hole_barrier_eV": 0.829, "work_function_of_slab_underside_eV": 5.254, "vacuum_level_change_on_adding_sheet_eV": -0.354, "rigid_work_of_separation_J_per_m2": 0.839, "spacing_between_outer_planes_A": 2.612}, "cells": [{"contact_thickness": "4 planes", "contact_strains": [0.0114, 0.0114], "area_A2": 85.45, "weight": 0.5, "values": {"electron_barrier_eV": 0.306, "hole_barrier_eV": 0.83, "work_function_of_slab_underside_eV": 5.259, "vacuum_level_change_on_adding_sheet_eV": -0.358, "rigid_work_of_separation_J_per_m2": 0.856, "spacing_between_outer_planes_A": 2.6}, "largest_force_eV_per_A": 0.026, "structure_from_learned_potential": {"cell_A": [[-1.877, 9.754, 0.0], [-7.509, -6.503, 0.0], [0.0, 0.0, 26.894]], "symbols": ["Hf", "Se", "Se", "Hf", "Se", "Se", "Hf", "Se", "Se", "Hf", "Se", "Se", "Hf", "Se", "Se", "Hf", "Se", "Se", "Hf", "Se", "Se", "Pt", "Pt", "Pt", "Pt", "Pt", "Pt", "Pt", "Pt", "Pt", "Sn", "Sn", "Sn", "Pt", "Pt", "Pt", "Pt", "Pt", "Pt", "Pt", "Pt", "Pt", "Sn", "Sn", "Sn", "Pt", "Pt", "Pt", "Pt", "Pt", "Pt", "Pt", "Pt", "Pt", "Sn", "Sn", "Sn", "Pt", "Pt", "Pt", "Pt", "Pt", "Pt", "Pt", "Pt", "Pt", "Sn", "Sn", "Sn"], "positions_A": [[-8.454, 0.568, 18.431], [-8.433, 2.794, 19.817], [-6.654, 1.574, 16.673], [-10.304, 3.793, 18.203], [-10.312, 5.891, 19.894], [-8.446, 4.995, 16.674], [-6.564, 3.801, 18.189], [-6.499, 5.928, 19.814], [-4.59, 4.833, 16.671], [-8.419, 7.057, 18.433], [-8.371, 9.268, 19.893], [-6.68, 8.138, 16.664], [-2.816, 3.782, 18.429], [-2.88, 6.006, 19.89], [-0.931, 4.885, 16.936], [-4.702, 7.047, 18.195], [-4.686, 9.22, 19.724], [-2.749, 8.039, 16.665], [-6.561, 10.325, 18.201], [-6.629, 12.443, 19.816], [-4.627, 11.486, 16.664], [0.032, 0.001, 13.974], [-3.736, 4.415, 14.059], [-5.586, -1.128, 14.058], [-2.806, 7.106, 14.059], [-4.716, 1.646, 13.975], [-6.644, -3.83, 14.061], [-7.448, 1.029, 14.059], [-1.936, 2.138, 14.066], [-3.762, -3.281, 13.976], [-2.817, -0.544, 13.923], [-6.566, 3.792, 13.941], [-0.935, 4.872, 14.028], [-6.257, 2.168, 11.711], [-0.626, 3.252, 11.711], [-2.503, -2.168, 11.711], [-7.196, -0.542, 11.711], [-1.564, 0.542, 11.711], [-5.319, 4.877, 11.711], [-4.38, 0.0, 11.711], [-8.135, 4.335, 11.711], [-2.503, 5.419, 11.711], [-9.073, 1.626, 11.809], [-3.442, 2.71, 11.809], [-5.319, -2.71, 11.809], [-3.129, 1.084, 9.462], [-6.883, 5.419, 9.462], [-8.76, 0.0, 9.462], [-4.067, -1.626, 9.462], [-7.822, 2.71, 9.462], [-2.19, 3.793, 9.462], [-3.129, 8.671, 9.462], [-5.006, 3.252, 9.462], [-6.883, -2.168, 9.462], [-5.945, 0.542, 9.4], [-7.822, -4.877, 9.4], [-4.067, 5.961, 9.4], [-1.877, 9.754, 7.21], [-3.754, 4.335, 7.21], [-5.632, -1.084, 7.21], [-2.816, 7.045, 7.21], [-4.693, 1.626, 7.21], [-6.57, -3.793, 7.21], [-7.509, 1.084, 7.21], [-1.877, 2.168, 7.21], [-3.754, -3.252, 7.21], [-2.816, -0.542, 7.0], [-6.57, 3.793, 7.0], [-0.939, 4.877, 7.0]]}, "structure_after_dft": {"cell_A": [[-1.877, 9.754, 0.0], [-7.509, -6.503, 0.0], [0.0, 0.0, 26.894]], "symbols": ["Hf", "Se", "Se", "Hf", "Se", "Se", "Hf", "Se", "Se", "Hf", "Se", "Se", "Hf", "Se", "Se", "Hf", "Se", "Se", "Hf", "Se", "Se", "Pt", "Pt", "Pt", "Pt", "Pt", "Pt", "Pt", "Pt", "Pt", "Sn", "Sn", "Sn", "Pt", "Pt", "Pt", "Pt", "Pt", "Pt", "Pt", "Pt", "Pt", "Sn", "Sn", "Sn", "Pt", "Pt", "Pt", "Pt", "Pt", "Pt", "Pt", "Pt", "Pt", "Sn", "Sn", "Sn", "Pt", "Pt", "Pt", "Pt", "Pt", "Pt", "Pt", "Pt", "Pt", "Sn", "Sn", "Sn"], "positions_A": [[-8.444, 0.55, 18.407], [-8.478, 2.794, 19.754], [-6.71, 1.583, 16.633], [-10.3, 3.774, 18.06], [-10.323, 5.848, 19.819], [-8.414, 5.023, 16.633], [-6.569, 3.794, 18.173], [-6.481, 5.948, 19.754], [-4.583, 4.778, 16.633], [-8.441, 7.04, 18.408], [-8.348, 9.272, 19.819], [-6.738, 8.105, 16.56], [-2.822, 3.793, 18.407], [-2.913, 6.019, 19.819], [-0.937, 4.878, 16.904], [-4.721, 7.036, 18.06], [-4.691, 9.214, 19.57], [-2.709, 7.996, 16.559], [-6.562, 10.327, 18.06], [-6.625, 12.396, 19.754], [-4.628, 11.54, 16.559], [-0.083, -0.066, 13.994], [-3.897, 4.414, 14.103], [-5.717, -1.108, 14.087], [-2.754, 6.987, 14.088], [-4.596, 1.588, 13.994], [-6.563, -3.958, 14.103], [-7.371, 1.172, 14.102], [-1.856, 2.251, 14.088], [-3.769, -3.145, 13.995], [-2.817, -0.541, 13.941], [-6.57, 3.794, 13.945], [-0.938, 4.876, 14.05], [-6.257, 2.168, 11.753], [-0.626, 3.252, 11.753], [-2.503, -2.168, 11.753], [-7.196, -0.542, 11.753], [-1.564, 0.542, 11.753], [-5.319, 4.877, 11.753], [-4.38, 0.0, 11.753], [-8.135, 4.335, 11.753], [-2.503, 5.419, 11.753], [-9.073, 1.626, 11.797], [-3.442, 2.71, 11.797], [-5.319, -2.71, 11.797], [-3.129, 1.084, 9.507], [-6.883, 5.419, 9.507], [-8.76, 0.0, 9.507], [-4.067, -1.626, 9.507], [-7.822, 2.71, 9.507], [-2.19, 3.793, 9.507], [-3.129, 8.671, 9.507], [-5.006, 3.252, 9.507], [-6.883, -2.168, 9.507], [-5.945, 0.542, 9.41], [-7.822, -4.877, 9.41], [-4.067, 5.961, 9.41], [-1.877, 9.754, 7.241], [-3.754, 4.335, 7.241], [-5.632, -1.084, 7.241], [-2.816, 7.045, 7.241], [-4.693, 1.626, 7.241], [-6.57, -3.793, 7.241], [-7.509, 1.084, 7.241], [-1.877, 2.168, 7.241], [-3.754, -3.252, 7.241], [-2.816, -0.542, 7.031], [-6.57, 3.793, 7.031], [-0.939, 4.877, 7.031]]}}, {"contact_thickness": "5 planes", "contact_strains": [0.0114, 0.0114], "area_A2": 85.45, "weight": 0.5, "values": {"electron_barrier_eV": 0.308, "hole_barrier_eV": 0.828, "work_function_of_slab_underside_eV": 5.249, "vacuum_level_change_on_adding_sheet_eV": -0.351, "rigid_work_of_separation_J_per_m2": 0.821, "spacing_between_outer_planes_A": 2.625}, "largest_force_eV_per_A": 0.016, "structure_from_learned_potential": {"cell_A": [[-1.877, 9.754, 0.0], [-7.509, -6.503, 0.0], [0.0, 0.0, 29.205]], "symbols": ["Hf", "Se", "Se", "Hf", "Se", "Se", "Hf", "Se", "Se", "Hf", "Se", "Se", "Hf", "Se", "Se", "Hf", "Se", "Se", "Hf", "Se", "Se", "Pt", "Pt", "Pt", "Pt", "Pt", "Pt", "Pt", "Pt", "Pt", "Sn", "Sn", "Sn", "Pt", "Pt", "Pt", "Pt", "Pt", "Pt", "Pt", "Pt", "Pt", "Sn", "Sn", "Sn", "Pt", "Pt", "Pt", "Pt", "Pt", "Pt", "Pt", "Pt", "Pt", "Sn", "Sn", "Sn", "Pt", "Pt", "Pt", "Pt", "Pt", "Pt", "Pt", "Pt", "Pt", "Sn", "Sn", "Sn", "Pt", "Pt", "Pt", "Pt", "Pt", "Pt", "Pt", "Pt", "Pt", "Sn", "Sn", "Sn"], "positions_A": [[-8.444, 0.579, 20.74], [-8.422, 2.804, 22.125], [-6.644, 1.58, 18.982], [-10.295, 3.801, 20.512], [-10.302, 5.899, 22.205], [-8.439, 5.006, 18.983], [-6.555, 3.809, 20.492], [-6.487, 5.934, 22.122], [-4.579, 4.838, 18.979], [-8.407, 7.064, 20.744], [-8.362, 9.275, 22.202], [-6.673, 8.145, 18.972], [-2.807, 3.787, 20.741], [-2.872, 6.015, 22.197], [-0.922, 4.893, 19.249], [-4.694, 7.054, 20.5], [-4.676, 9.226, 22.033], [-2.74, 8.049, 18.973], [-6.55, 10.331, 20.51], [-6.623, 12.449, 22.124], [-4.617, 11.494, 18.973], [0.044, -0.0, 16.281], [-3.724, 4.419, 16.369], [-5.573, -1.127, 16.368], [-2.81, 7.117, 16.365], [-4.72, 1.661, 16.282], [-6.646, -3.822, 16.372], [-7.45, 1.018, 16.368], [-1.938, 2.13, 16.376], [-3.768, -3.289, 16.281], [-2.817, -0.543, 16.233], [-6.567, 3.793, 16.254], [-0.934, 4.871, 16.343], [-6.257, 2.168, 14.018], [-0.626, 3.252, 14.018], [-2.503, -2.168, 14.018], [-7.196, -0.542, 14.018], [-1.564, 0.542, 14.018], [-5.319, 4.877, 14.018], [-4.38, 0.0, 14.018], [-8.135, 4.335, 14.018], [-2.503, 5.419, 14.018], [-9.073, 1.626, 14.102], [-3.442, 2.71, 14.102], [-5.319, -2.71, 14.102], [-3.129, 1.084, 11.753], [-6.883, 5.419, 11.753], [-8.76, 0.0, 11.753], [-4.067, -1.626, 11.753], [-7.822, 2.71, 11.753], [-2.19, 3.793, 11.753], [-3.129, 8.671, 11.753], [-5.006, 3.252, 11.753], [-6.883, -2.168, 11.753], [-5.945, 0.542, 11.73], [-7.822, -4.877, 11.73], [-4.067, 5.961, 11.73], [-1.877, 9.754, 9.476], [-3.754, 4.335, 9.476], [-5.632, -1.084, 9.476], [-2.816, 7.045, 9.476], [-4.693, 1.626, 9.476], [-6.57, -3.793, 9.476], [-7.509, 1.084, 9.476], [-1.877, 2.168, 9.476], [-3.754, -3.252, 9.476], [-2.816, -0.542, 9.455], [-6.57, 3.793, 9.455], [-0.939, 4.877, 9.455], [-6.257, 2.168, 7.234], [-0.626, 3.252, 7.234], [-2.503, -2.168, 7.234], [-7.196, -0.542, 7.234], [-1.564, 0.542, 7.234], [-5.319, 4.877, 7.234], [-4.38, 0.0, 7.234], [-6.257, -5.419, 7.234], [-2.503, 5.419, 7.234], [-1.564, 8.129, 7.0], [-3.442, 2.71, 7.0], [-5.319, -2.71, 7.0]]}, "structure_after_dft": {"cell_A": [[-1.877, 9.754, 0.0], [-7.509, -6.503, 0.0], [0.0, 0.0, 29.205]], "symbols": ["Hf", "Se", "Se", "Hf", "Se", "Se", "Hf", "Se", "Se", "Hf", "Se", "Se", "Hf", "Se", "Se", "Hf", "Se", "Se", "Hf", "Se", "Se", "Pt", "Pt", "Pt", "Pt", "Pt", "Pt", "Pt", "Pt", "Pt", "Sn", "Sn", "Sn", "Pt", "Pt", "Pt", "Pt", "Pt", "Pt", "Pt", "Pt", "Pt", "Sn", "Sn", "Sn", "Pt", "Pt", "Pt", "Pt", "Pt", "Pt", "Pt", "Pt", "Pt", "Sn", "Sn", "Sn", "Pt", "Pt", "Pt", "Pt", "Pt", "Pt", "Pt", "Pt", "Pt", "Sn", "Sn", "Sn", "Pt", "Pt", "Pt", "Pt", "Pt", "Pt", "Pt", "Pt", "Pt", "Sn", "Sn", "Sn"], "positions_A": [[-8.436, 0.571, 20.705], [-8.45, 2.797, 22.076], [-6.676, 1.585, 18.942], [-10.291, 3.796, 20.423], [-10.308, 5.882, 22.141], [-8.42, 5.021, 18.942], [-6.558, 3.804, 20.472], [-6.483, 5.948, 22.076], [-4.576, 4.809, 18.941], [-8.42, 7.05, 20.709], [-8.361, 9.274, 22.142], [-6.701, 8.127, 18.901], [-2.817, 3.795, 20.706], [-2.884, 6.014, 22.139], [-0.926, 4.888, 19.205], [-4.699, 7.043, 20.422], [-4.68, 9.223, 21.928], [-2.721, 8.025, 18.898], [-6.559, 10.33, 20.426], [-6.616, 12.424, 22.078], [-4.622, 11.519, 18.901], [0.091, -0.007, 16.285], [-3.701, 4.426, 16.372], [-5.516, -1.075, 16.403], [-2.879, 7.143, 16.403], [-4.731, 1.71, 16.285], [-6.67, -3.792, 16.371], [-7.46, 0.995, 16.368], [-1.928, 2.063, 16.405], [-3.805, -3.323, 16.284], [-2.816, -0.541, 16.236], [-6.569, 3.794, 16.26], [-0.937, 4.877, 16.364], [-6.257, 2.168, 14.04], [-0.626, 3.252, 14.04], [-2.503, -2.168, 14.04], [-7.196, -0.542, 14.04], [-1.564, 0.542, 14.04], [-5.319, 4.877, 14.04], [-4.38, 0.0, 14.04], [-8.135, 4.335, 14.04], [-2.503, 5.419, 14.04], [-9.073, 1.626, 14.102], [-3.442, 2.71, 14.102], [-5.319, -2.71, 14.102], [-3.129, 1.084, 11.786], [-6.883, 5.419, 11.786], [-8.76, 0.0, 11.786], [-4.067, -1.626, 11.786], [-7.822, 2.71, 11.786], [-2.19, 3.793, 11.786], [-3.129, 8.671, 11.786], [-5.006, 3.252, 11.786], [-6.883, -2.168, 11.786], [-5.945, 0.542, 11.738], [-7.822, -4.877, 11.738], [-4.067, 5.961, 11.738], [-1.877, 9.754, 9.51], [-3.754, 4.335, 9.51], [-5.632, -1.084, 9.51], [-2.816, 7.045, 9.51], [-4.693, 1.626, 9.51], [-6.57, -3.793, 9.51], [-7.509, 1.084, 9.51], [-1.877, 2.168, 9.51], [-3.754, -3.252, 9.51], [-2.816, -0.542, 9.435], [-6.57, 3.793, 9.435], [-0.939, 4.877, 9.435], [-6.257, 2.168, 7.25], [-0.626, 3.252, 7.25], [-2.503, -2.168, 7.25], [-7.196, -0.542, 7.25], [-1.564, 0.542, 7.25], [-5.319, 4.877, 7.25], [-4.38, 0.0, 7.25], [-6.257, -5.419, 7.25], [-2.503, 5.419, 7.25], [-1.564, 8.129, 7.017], [-3.442, 2.71, 7.017], [-5.319, -2.71, 7.017]]}}], "notes_on_the_results": {"known_limit": "For monolayer HfSe₂ on Pt₃Sn(111), the barriers depend on where in the sheet its HSE06 edges are lined up. If r²SCAN+rVV10's potential is read at the face that is away from the contact, in place of the innermost atoms, the electron barrier is about 0.19 eV lower, and the hole barrier as much higher, which is 17% of the sheet's gap. Which reading is the better is untested here, so that is an uncertainty, and not a correction. Both come from the same runs of our DFT code, and differ because the contact doesn't shift the potential evenly through the sheet.", "notes": ["some of the sheet's atoms lie about a bond's length from the contact's, so mixed states may lie in its gap"]}, "run_times": ["starting structure from the learned potential PET-MAD, 2 runs (69 to 81 atoms): 47 to 56 s each on 16 vCPUs (AMD EPYC, Intel Xeon).", "r²SCAN+rVV10 relaxation in our DFT code, 2 runs (69 to 81 atoms): 679 to 733 s each on 16 vCPUs (AMD EPYC).", "r²SCAN+rVV10 single point in our DFT code, 2 runs (69 to 81 atoms): 100 to 203 s each on 60 vCPUs (AMD EPYC).", "r²SCAN+rVV10 single points on the whole and its two parts in our DFT code, 2 runs (69 to 81 atoms): 252 to 406 s each on 16 vCPUs (AMD EPYC, Intel Xeon)."]}